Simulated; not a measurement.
{"formula": "SiC", "crystal": "4H-SiC", "space_group": "P6_3mc", "property": "how much a point defect lowers the lattice thermal conductivity", "of": {"defect": "Ni on Si's site", "site": "2b (0.3333, 0.6667, 0.25)", "charge": -2, "unpaired_electrons": 2, "guest's_distance_from_that_site_in_r²SCAN_Å": 0.05, "masses_amu": {"Ni": 58.7, "Si": 28.1}, "1e20_per_cm3_as_percent_of_the_atoms": 0.1}, "series": ["Defects on Si's site in 4H-SiC, at a charge of −2, as scatterers of heat", "Ni on Si's site in 4H-SiC, at each charge, as a scatterer of heat", "Ni on Si's site in different crystals, at a charge of −2, as a scatterer of heat"], "method": {"programs": "VASP 6.6.1 for the forces, phono3py 4.13 for three-phonon scattering and the Boltzmann equation, FourPhonon 1.3 for four-phonon scattering, and our own scripts for the sum over the three lowest branches, isotope scattering (by Tamura's formula), relaxations, force constants and T-matrix", "steps": ["The defect's spin and starting structure were taken from a separate search of ours in VASP, among several structures. By that search's energies in r²SCAN, set against HSE06's band edges, this is its stable charge for Fermi levels from 2.64 to 3.14 eV above the valence-band top, in a gap of 3.14 eV.", "It was relaxed in r²SCAN in supercells of 72 and 256 sites, and from r²SCAN's structure in HSE06 and in PBEsol in 72, each at that method's own lattice constants, in a uniform background charge, with its spin held. Since one k-point can distort a defect in the small supercell, r²SCAN relaxed it there with 3 symmetric ones, and the force that one alone then leaves was taken out of the other two methods' relaxations. Its distances and stretching constants are given for the large supercell in r²SCAN, and for the small one in the other two. ", "In each of those, force constants were calculated for the guest and its first neighbours, and for any far-moved or spin-bearing atoms and their neighbours, by moves of ±0.02 Å, with symmetry used for equivalent atoms. In r²SCAN's small supercell that was done for the nearest 17 atoms, out to about the second neighbours, and every method takes the outer ones' part from there. HSE06 and PBEsol take the change from the small supercell to the large one from r²SCAN. Further out, to about 8 Å, the change in the force constants comes from the defect's strain and the pure crystal's third-order constants.", "Each phonon's rate of scattering is the T-matrix's, which holds to all orders for one defect in an endless crystal (after Mingo and others, 2010). It's averaged over the defect's orientations, multiplied by the concentration, and added to the phonon's other rates. A rate that is given for a frequency is a weighted mean over the phonons within about 12% of it, each scaled to it as the fourth power (or within about 20% and as the square, for the pure crystal's). So near a sharp resonance it can be far from the rate at that very frequency. Mass and bonds interfere, so their separate parts don't add up to the whole. A resonance here is a frequency at which one scattering channel's phase shift rises through an odd multiple of π/2, where that channel scatters as strongly as it can. It may be sharp or very broad, and is counted only if the shift goes on by at least 0.1π before it falls back. The shifts are found with the crystal's spectrum smoothed over about 0.2% of its highest frequency, so a resonance that needs a sharper feature of that spectrum, such as a flat band's edge, isn't counted. In 200 tests on coarser grids of frequencies and wavevectors, 96% gave the same result within 3%. In the others the lowest resonance moved by up to 60%, or was found on only one grid.", "The pure crystal was relaxed in each method, at 0 K and with no thermal expansion. HSE06's was relaxed in r²SCAN with the hybrid's change in the forces and stress added, as found in a supercell of 72 atoms.", "Its harmonic force constants come from moving each atom by ±0.02 Å, in r²SCAN in a supercell of 256 atoms. HSE06's and PBEsol's are those, plus the method's own difference from r²SCAN in 72 atoms. Each supercell has one k-point, away from Γ, and a cutoff of 420 eV. The dipoles' long-range part has VASP's Born charges in PBEsol, and the electronic permittivity in r²SCAN from our DFT code. It's multiplied by 1.02 in HSE06 and 0.92 in PBEsol, as fitted to their distant force constants.", "Its third- and fourth-order constants were fitted to the forces in small, randomly shaken supercells, in r²SCAN and in PBEsol. HSE06 has no fit of its own. It takes r²SCAN's, with the third order multiplied by 1.03, the ratio of the two methods' cubic forces in one shaken supercell.", "The conductivity is the lattice's alone, with three-phonon, four-phonon and natural isotope scattering, and is a mean over directions unless one is named. Relaxation times were summed over a mesh of 3,703 wavevectors, except in the three lowest branches, which our own script summed over 6,000 distinct ones that crowd towards Γ. There the three- and four-phonon rates are interpolated, with the three-phonon ones near Γ calculated on meshes two and four times as fine. For longer waves than were calculated, both are taken to fall as the square of the frequency. What the full solution of the Boltzmann equation adds to the relaxation times' result was taken from a mesh of 1,125 wavevectors, and the tunnelling between branches was added."], "known_error": "This method missed our pass mark against measurements at 300 K. For 11 impurities that give few free carriers, r²SCAN's added thermal resistivity is typically off by a factor of 1.6, either way, where the mark was 1.5. The worst three are off by 2.5 to 3, and the conductivity itself typically by 22%. Of 21 pairs of their samples that differ clearly, 15 are in the right order. A twelfth impurity gave no result. It's much worse for dopants that give free carriers. For five in Si, 3C-SiC and GaN, the measured added resistivity is typically four times r²SCAN's, and can be far more, probably because the carriers' own scattering is left out. So these values aren't those of a crystal with that many free carriers. The change in the force constants is cut off beyond the nearest atoms, in every method alike. Against r²SCAN's own forces for a frozen sound wave, on ten dopants, that put the bonds' part of the scattering off by about 10% in the middle of the acoustic band, and by a typical factor of 1.5 (2.7 at worst) at the lowest frequencies tested, either way. Against published calculations of 12 defects, r²SCAN's added resistivity is within 40% for nine. For three shallow dopants it's about two to four times smaller than theirs, which we haven't explained."}, "results": {"r²SCAN": {"mean_conductivity_at_300_K_without_free_carriers_W_per_m_K": {"pure": 412, "1e17 per cm³": 409, "1e18 per cm³": 389, "1e19 per cm³": 305, "1e20 per cm³": 162, "1e21 per cm³": 59.5}, "defects_per_cm3_that_lower_it_by": {"a tenth": 2.2e+18, "half": 4.9e+19}, "with_1e20_defects_per_cm3": {"fall_at_300_K_percent": 61, "added_thermal_resistivity_at_300_K_m_K_per_kW": 3.7, "conductivity_at_300_K_with_part_of_the_scattering_W_per_m_K": {"the change of mass alone": 257, "the change of the bonds alone": 194}, "other_conductivities_W_per_m_K": {"across c, at 300 K": {"pure": 438, "with_defects": 166}, "along c, at 300 K": {"pure": 360, "with_defects": 154}, "at 200 K": {"pure": 898, "with_defects": 267}, "at 400 K": {"pure": 260, "with_defects": 120}, "at 600 K": {"pure": 150, "with_defects": 83.3}, "with boundaries that limit free paths to 20 nm, at 300 K": {"pure": 32.1, "with_defects": 24.0}, "with boundaries that limit free paths to 100 nm, at 300 K": {"pure": 93.8, "with_defects": 48.3}, "with boundaries that limit free paths to 1000 nm, at 300 K": {"pure": 233, "with_defects": 80.8}}, "below_which_half_of_the_heat_is_carried_by_relaxation_times_at_300_K": {"frequency_THz": {"pure": 5.1}, "free_path_nm": {"pure": 700}}, "mean_scattering_rates_of_phonons_at_300_K_per_ns": {"2 THz": {"by_the_defects": 0.68, "by_their_mass_alone": 0.093, "by_their_bonds_alone": 0.51, "in_the_pure_crystal": 1.9}, "3 THz": {"by_the_defects": 5.1, "by_their_mass_alone": 0.55, "by_their_bonds_alone": 3.0, "in_the_pure_crystal": 6.6}, "4 THz": {"by_the_defects": 43, "by_their_mass_alone": 2.2, "by_their_bonds_alone": 13, "in_the_pure_crystal": 6.6}, "6 THz": {"by_the_defects": 240, "by_their_mass_alone": 29, "by_their_bonds_alone": 150, "in_the_pure_crystal": 22}, "8 THz": {"by_the_defects": 110, "by_their_mass_alone": 110, "by_their_bonds_alone": 150, "in_the_pure_crystal": 30}, "12 THz": {"by_the_defects": 100, "by_their_mass_alone": 48, "by_their_bonds_alone": 92, "in_the_pure_crystal": 100}}}, "lowest_resonance": {"frequency_THz": 5.1}, "the_guest's_neighbours": [{"to": "3 C", "distance_Å": 2.0, "stretching_constant_eV_per_Å2": 6.9}, {"to": "1 C", "distance_Å": 2.01, "stretching_constant_eV_per_Å2": 6.3}], "Si's_neighbours_in_the_pure_crystal": [{"to": "4 C", "distance_Å": 1.89, "stretching_constant_eV_per_Å2": 10.0}], "principal_stiffnesses_against_moving_that_atom_alone_eV_per_Å2": {"Ni": [12.3, 12.9, 12.9], "Si in the pure crystal": [25.7, 26.5, 26.5]}}, "HSE06": {"mean_conductivity_at_300_K_without_free_carriers_W_per_m_K": {"pure": 454, "1e17 per cm³": 450, "1e18 per cm³": 423, "1e19 per cm³": 324, "1e20 per cm³": 167, "1e21 per cm³": 59.7}, "defects_per_cm3_that_lower_it_by": {"a tenth": 1.7e+18, "half": 4.2e+19}, "with_1e20_defects_per_cm3": {"fall_at_300_K_percent": 63, "added_thermal_resistivity_at_300_K_m_K_per_kW": 3.8, "conductivity_at_300_K_with_part_of_the_scattering_W_per_m_K": {"the change of mass alone": 276, "the change of the bonds alone": 201}, "other_conductivities_W_per_m_K": {"across c, at 300 K": {"pure": 482, "with_defects": 172}, "along c, at 300 K": {"pure": 396, "with_defects": 158}, "at 200 K": {"pure": 973, "with_defects": 269}, "at 400 K": {"pure": 287, "with_defects": 126}, "at 600 K": {"pure": 165, "with_defects": 87.7}, "with boundaries that limit free paths to 20 nm, at 300 K": {"pure": 33.0, "with_defects": 24.7}, "with boundaries that limit free paths to 100 nm, at 300 K": {"pure": 98.2, "with_defects": 50.2}, "with boundaries that limit free paths to 1000 nm, at 300 K": {"pure": 251, "with_defects": 83.2}}, "below_which_half_of_the_heat_is_carried_by_relaxation_times_at_300_K": {"frequency_THz": {"pure": 5.1}, "free_path_nm": {"pure": 820}}, "mean_scattering_rates_of_phonons_at_300_K_per_ns": {"2 THz": {"by_the_defects": 0.79, "by_their_mass_alone": 0.093, "by_their_bonds_alone": 0.6, "in_the_pure_crystal": 1.8}, "3 THz": {"by_the_defects": 6.1, "by_their_mass_alone": 0.55, "by_their_bonds_alone": 3.6, "in_the_pure_crystal": 6.0}, "4 THz": {"by_the_defects": 56, "by_their_mass_alone": 2.2, "by_their_bonds_alone": 16, "in_the_pure_crystal": 5.9}, "6 THz": {"by_the_defects": 230, "by_their_mass_alone": 29, "by_their_bonds_alone": 190, "in_the_pure_crystal": 20}, "8 THz": {"by_the_defects": 110, "by_their_mass_alone": 110, "by_their_bonds_alone": 150, "in_the_pure_crystal": 30}, "12 THz": {"by_the_defects": 97, "by_their_mass_alone": 48, "by_their_bonds_alone": 86, "in_the_pure_crystal": 91}}}, "lowest_resonance": {"frequency_THz": 5.0}, "the_guest's_neighbours": [{"to": "3 C", "distance_Å": 2.0, "stretching_constant_eV_per_Å2": 7.9}, {"to": "1 C", "distance_Å": 2.02, "stretching_constant_eV_per_Å2": 6.3}], "Si's_neighbours_in_the_pure_crystal": [{"to": "4 C", "distance_Å": 1.88, "stretching_constant_eV_per_Å2": 10.5}], "principal_stiffnesses_against_moving_that_atom_alone_eV_per_Å2": {"Ni": [12.6, 14.2, 14.2], "Si in the pure crystal": [26.4, 27.1, 27.1]}}}, "agreement": "At 300 K, 1e20 of these defects per cm³ lower the mean conductivity by 61% in r²SCAN and 63% in HSE06. So the methods agree closely on the added resistivity, whose largest value is 1.01 times the smallest. Beside that of the Si that it replaces, the guest's mean stiffness is 51% lower in r²SCAN and 49% lower in HSE06. In r²SCAN and HSE06 the change of the bonds alone scatters more than that of mass. The lowest resonance is at 5.1 THz in r²SCAN and 5.0 THz in HSE06.", "structure": {"host": {"cell_in_Å": {"r²SCAN": {"a": 3.076, "c": 10.071}, "HSE06": {"a": 3.069, "c": 10.048}, "PBEsol": {"a": 3.079, "c": 10.08}}, "sites_in_r²SCAN": [["Si", "2a", 0.0, 0.0, 0.0], ["Si", "2b", 0.3333, 0.6667, 0.25], ["C", "2a", 0.0, 0.0, 0.1874], ["C", "2b", 0.3333, 0.6667, 0.4381]], "starting_structure": "a calculated one from the Alexandria database"}, "the_guest's_place_in_r²SCAN_as_fractions_of_the_cell": [0.334, 0.667, 0.255], "nearby_atoms_in_r²SCAN_in_Å_from_the_guest_with_x_along_a_and_y_in_the_plane_of_a_and_b": [["Ni", 0.0, 0.0, 0.0], ["C", 0.0, -1.86, -0.73], ["C", -1.61, 0.93, -0.73], ["C", 1.61, 0.93, -0.73], ["C", 0.0, 0.0, 2.01], ["Si", 0.0, -1.75, 2.47], ["Si", -1.52, 0.88, 2.47], ["Si", 1.52, 0.88, 2.47], ["Si", -1.54, 2.63, -0.06], ["Si", 1.51, -2.65, -0.06], ["Si", 3.05, 0.02, -0.06], ["Si", 1.54, 2.63, -0.06], ["Si", -3.05, 0.02, -0.06], ["Si", -1.51, -2.65, -0.06], ["Si", 0.0, -1.77, -2.54], ["Si", -1.54, 0.88, -2.54], ["Si", 1.53, 0.88, -2.54]]}, "notes": {"on all the methods": ["These values are for this defect alone, spread at random, with no clusters or precipitates. The higher concentrations may be far more than the crystal can dissolve.", "A charged defect comes with free carriers or with other defects that balance its charge, and their own scattering is left out, as is any heat that carriers conduct. For a shallow dopant, the free carriers can scatter more than the dopant does.", "The charge's pull on the ions is included only within the supercell. In 16 tests in r²SCAN, carrying it on to 11 Å by Coulomb's law typically raised the added resistivity by about 10% (from −4 to +21%), so it's probably a little low here, unless other charges screen that pull. The rates at the lowest frequencies typically rose by half, and at most nearly threefold, while some others fell. In 56 more tests it moved the lowest resonance by over 10% in about a tenth, and at most by a factor of two.", "Scattering by the defect's spin, or by its hopping between equivalent distortions, is left out.", "Spin–orbit coupling is left out.", "In r²SCAN, the added resistivity at 1e20 per cm³ changes by 3.2% without the finest mesh of wavevectors, by relaxation times, and by 1.9% if the second neighbours' own force constants come from the strain alone.", "In the small supercell, one k-point leaves a force of up to 0.14 eV/Å in r²SCAN on the structure that was relaxed with several. So the defect feels its periodic images strongly there, and the other methods' differences from r²SCAN are less sure.", "The pure crystal's own force constants and scattering rates were calculated once beforehand, in 392 core-hours, which the runs below leave out.", "VASP prints its BRMIX warning once in a charged cell's first, rough run, since that starts from neutral atoms' density. That one is harmless."]}, "run_times": ["r²SCAN relaxation in VASP, 3 runs (72 to 256 atoms): 479 to 13,845 s each on 32 vCPUs (AMD EPYC, Intel Xeon).", "r²SCAN relaxation in VASP (72 atoms): 741 s on 16 vCPUs (AMD EPYC).", "r²SCAN force constants in VASP, 2 runs (72 atoms): 960 to 3,997 s each on 16 vCPUs (AMD EPYC).", "the change in the force constants, and the supercell's stability, 5 runs: 1 to 3 s each on 4 vCPUs (AMD EPYC, Intel Xeon).", "r²SCAN force constants in VASP, 3 runs (256 atoms): 5,822 to 11,980 s each on 32 vCPUs (AMD EPYC).", "the T-matrix, and the Boltzmann equation in phono3py, 3 runs: 276 to 332 s each on 16 vCPUs (AMD EPYC, Intel Xeon).", "the scattering's phase shifts, for any resonances, 3 runs: 53 to 81 s each on 16 vCPUs (AMD EPYC).", "HSE06 relaxation in VASP (72 atoms): 3,259 s on 16 vCPUs (AMD EPYC).", "HSE06 single point, with the orbitals' phases, in VASP (72 atoms): 1,317 s on 16 vCPUs (AMD EPYC).", "HSE06 force constants in VASP, 2 runs (72 atoms): 8,121 to 8,755 s each on 16 vCPUs (Intel Xeon).", "PBEsol relaxation in VASP, 2 runs (72 atoms): 192 to 400 s each on 16 vCPUs (AMD EPYC).", "PBEsol force constants in VASP, 2 runs (72 atoms): 1,061 to 1,409 s each on 16 vCPUs (Intel Xeon)."]}